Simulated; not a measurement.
{"formula": "YNi2Si", "space_group": "Pnma", "property": "optical response and colour of a metal", "method": {"name": "r²SCAN", "program": "dft", "known_error": "In our tests on 21 metals, its reflectance near 633 nm missed the measured one by 4 percentage points in the median, but by 19 to 28 in copper, TiN and AuAl₂, and in an earlier test by 38 in VN."}, "notes": ["The spectrum is that of independent particles, without local fields or spin–orbit coupling. The free electrons' damping isn't calculated, but taken as 0.1 eV. The transitions between bands are smeared by 0.1 eV, and their lifetimes, which would smooth peaks and dips, are left out.", "A reflectance is a flat surface's at normal incidence, and the colour is that of its mirror reflection in daylight. They and ε are means over polarisations. The film is free-standing and has that mean ε, and the sunlight is AM1.5G. The sphere is far smaller than the wavelength, and a value for a range is a mean over photon energy.", "The lowest plasmon is taken as the first energy at which ε₁ rises through zero with an ε₂ under 2, or under 5 if that zero is sharp. The strongest peak of energy loss can lie far higher. Over 8 eV ε₁ often grazes zero, so the plasmon can be many eV wide, and another zero could have counted. Its energy hasn't been tested against measurement."], "caution": "The crystal's structure or ground state is in some doubt; see the notes after the results.", "structure": {"cell": {"a": 7.042, "b": 6.312, "c": 5.413}, "sites": [["Y", "4c", 0.0319, 0.25, 0.1514], ["Ni", "8d", 0.1687, 0.058, 0.5894], ["Si", "4c", 0.3747, 0.25, 0.8484]], "relaxed_in": "r²SCAN", "starting_structure": "a calculated one from the Materials Cloud three-dimensional crystals database, as copied in the data set Massive Atomic Diversity"}, "values": {"unscreened_plasma_energy_of_free_electrons_eV": 2.46, "least_unscreened_plasma_energy_over_polarisations_eV": 1.72, "polarisation_of_plasmon_and_onset": "along b", "lowest_plasmon_eV": 16.25, "interband_onset_eV": null, "reflectance_percent": {"450 nm": 49, "550 nm": 56, "633 nm": 59, "650 nm": 59}, "permittivity_at_633_nm": {"ε1": -3.4, "ε2": 23}, "interband_ε2": {"0.5 eV": 43, "0.75 eV": 37, "1 eV": 31, "1.25 eV": 35, "1.5 eV": 31, "2 eV": 22, "3 eV": 10, "5 eV": 7.9}, "plasmonic_quality_−ε1/ε2_at_633_nm": 0.15, "colour_CIELAB": {"L*": 80, "a*": -1, "b*": 7, "C*": 7}, "sunlight_absorbed_by_an_opaque_piece_percent": 43, "daylight_through_a_10_nm_film_percent": 24, "width_of_hyperbolic_range_eV": 0.0, "absorption_of_a_small_sphere_in_water_um2_per_um3": {"400 to 700 nm": 19, "700 to 1350 nm": 4.0}, "mean_interband_ε2_from_800_to_2500_nm": 35}, "ground_state": {"method": "r²SCAN", "program": "dft", "energy_above_hull_meV_per_atom": 1, "magnetic_order": "none"}, "notes_on_the_results": {"notes": ["The free electrons' plasma energy is 2.46 eV (2.2 along a, 3.2 along b and 1.7 along c). The plasmon is given for light polarised along b, where the crystal conducts best. That polarisation's ε₁ first rises through zero at 0.50 eV, but with an ε₂ of 53 that is too damped to count as a plasmon. The lowest zero that is sharp, or has little loss, is the plasmon at 16.25 eV.", "For light polarised along b, the ε₂ of the transitions between bands is already over 1 at 0.3 eV, the lowest energy that is looked at, so no onset is given. A clear window, in which it stays under 1 just above the plasmon, is looked for only where the plasmon lies under 5 eV.", "At 633 nm, depending on the polarisation, it reflects 60% along a, 59% along b and 56% along c, a contrast of 4 points.", "The absorption of a small sphere of it in water has no strong, clear peak between 0.5 and 5 eV, but rises to 51 μm² per μm³ by 5 eV. The sphere's plasmon needs ε₁ near −3.5 and a small ε₂.", "From 2.95 eV to 4.08 eV, ε₁ is negative for one polarisation and positive for another, and that is the widest of several such stretches. But to count as hyperbolic it has to be larger in size than ε₂ in both, and no such range is 0.05 eV wide. Within that stretch it comes nearest at 3.78 eV, where ε is −1.3 + 9.4i along a, −0.43 + 9.6i along b and 1.4 + 10i along c.", "The remaining notes are on the crystal's structure and ground state.", "Learned potentials relaxed some other structures of this formula and put them higher, and DFT didn't calculate them, so one may still be lower."]}, "run_times": {"this_property": ["r²SCAN single point with independent-particle optics (16 atoms, 240 k-points, 134 empty bands): 74 min on 4 vCPUs (AMD EPYC)."]}}